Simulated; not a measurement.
{"material": "amorphous Al₀.₅Ta₀.₅O₁.₄₅N₀.₃₆ on InP", "family": "amorphous insulators on silicon, germanium and other cubic channels", "design": {"channel": "InP", "host": "Al", "guest": "Ta", "share": 0.5, "nitrogen": 0.2}, "what": "one cell of amorphous Al₀.₅Ta₀.₅O₁.₄₅N₀.₃₆", "formula": "Al19Ta19N14O55", "method": "Quenched from the melt with the learned potential PET-MAD, which also gave the vibrations, and relaxed with its cell in r²SCAN (our DFT code). The gap with vibrations is from one snapshot, so its difference from the gap at rest is noisy. A gap is at Γ. It passes over one filled level for every 20 anions, and up to as many empty ones that are spread over fewer than ten atoms. The optical permittivity is from r²SCAN in VASP.", "check_against_measurements": {"summary": "This method failed its check, against internal photoemission from one group on 12 channels and photoemission from seven groups on silicon. Between channels, a change in the insulator's conduction edge over the channel's valence edge was 0.68 eV off (root mean square), where 0.5 was allowed and predicting no change gives 0.70. A change of insulator was 0.69 eV off for electrons, against 0.64, and 0.87 for holes, against 0.92. Without silica, both were about twice as far off as predicting no change. Against internal photoemission, the conduction edges of insulators other than silica lay 0.5 eV too low on silicon, on average, and 0.5 eV too high on germanium. Barriers for holes were 0.7 eV too high on average, and Al₂O₃'s and HfO₂'s on silicon 0.9 to 2.3 eV too high. Nine of the alloy channels weren't compared, SiGe among them. The channel's gap, which the barrier for electrons subtracts, is unchecked, as are the density, the permittivity and the bonds.", "properties": {}}, "caveats": ["By our own rule, a cell is partly crystallised if its cations' strongest Bragg peak is over half a perfect crystal's. Glassy ones have 0.15 to 0.4 of it, and some lie between.", "The hybrid's gaps of these glasses can miss those of real films by about 2 eV either way. Silica's is 9.9 eV against a measured 8.9 (Afanas'ev and Stesmans, 2000)."], "quench_ps": 13.8, "partly_crystallised": false, "density_g_cm3": 5.705, "optical_permittivity_zz": 3.627, "gap_ev": {"r2scan": 3.194, "hse06": 4.061, "dielectric_dependent_pbe0": 5.028, "dielectric_dependent_pbe0_with_vibrations": 5.175}, "cations": {"Al": {"anions_around": 4.316, "median_bond_angstrom": 1.803}, "Ta": {"anions_around": 5.158, "median_bond_angstrom": 1.976}}, "largest_force_left_ev_angstrom": 0.05, "structure_from_learned_potential": {"lattice_angstrom": [[11.359, 0.0, 0.0], [0.0, 11.359, 0.0], [0.0, 0.0, 11.359]], "sites_fractional": [["Al", 0.1196, 0.2087, 0.4952], ["O", 0.4001, 0.1253, 0.9337], ["O", 0.026, 0.294, 0.9943], ["Al", 0.98, 0.6696, 0.1214], ["O", 0.66, 0.5177, 0.2463], ["O", 0.0407, 0.9758, 0.8612], ["O", 0.6654, 0.2478, 0.8874], ["Ta", 0.72, 0.3841, 0.7723], ["O", 0.1442, 0.1816, 0.3349], ["O", 0.1237, 0.7316, 0.8804], ["O", 0.6089, 0.9522, 0.5333], ["O", 0.9554, 0.2347, 0.4946], ["O", 0.9586, 0.5275, 0.0478], ["N", 0.021, 0.8061, 0.4172], ["Ta", 0.9827, 0.9638, 0.4934], ["Al", 0.0889, 0.8402, 0.2591], ["Ta", 0.274, 0.7365, 0.9425], ["O", 0.8242, 0.1347, 0.1804], ["Al", 0.8723, 0.1732, 0.6182], ["Ta", 0.1367, 0.4591, 0.5943], ["O", 0.2412, 0.5842, 0.6141], ["Al", 0.1842, 0.3077, 0.993], ["Ta", 0.2937, 0.2098, 0.7376], ["Ta", 0.4332, 0.4763, 0.8826], ["O", 0.5584, 0.6275, 0.4308], ["O", 0.6005, 0.6622, 0.6542], ["O", 0.1136, 0.7325, 0.1555], ["Ta", 0.9205, 0.5939, 0.6391], ["N", 0.0157, 0.4705, 0.7049], ["O", 0.8739, 0.0188, 0.6048], ["O", 0.6116, 0.7755, 0.8897], ["N", 0.9132, 0.0423, 0.3645], ["Al", 0.5491, 0.4786, 0.3504], ["Al", 0.6658, 0.5789, 0.54], ["O", 0.3701, 0.9983, 0.5131], ["Ta", 0.5144, 0.7332, 0.7682], ["O", 0.2686, 0.441, 0.9909], ["N", 0.4893, 0.4687, 0.0484], ["N", 0.0405, 0.5789, 0.5057], ["Ta", 0.1539, 0.7129, 0.5178], ["Al", 0.3127, 0.9323, 0.6448], ["O", 0.4181, 0.5524, 0.2875], ["Al", 0.8596, 0.5885, 0.9374], ["Al", 0.7436, 0.1946, 0.0429], ["Ta", 0.005, 0.1393, 0.8834], ["Ta", 0.5388, 0.137, 0.8491], ["O", 0.518, 0.3331, 0.2876], ["Al", 0.36, 0.9475, 0.364], ["N", 0.2026, 0.2768, 0.6183], ["O", 0.8056, 0.6477, 0.4991], ["Ta", 0.6548, 0.4738, 0.0942], ["Ta", 0.9688, 0.8082, 0.8331], ["Al", 0.8726, 0.7196, 0.3763], ["O", 0.8278, 0.8872, 0.8351], ["Ta", 0.3388, 0.5266, 0.1355], ["O", 0.4769, 0.8403, 0.3485], ["O", 0.7363, 0.2552, 0.632], ["O", 0.5483, 0.1787, 0.4594], ["O", 0.283, 0.7139, 0.4144], ["O", 0.2161, 0.2664, 0.1451], ["N", 0.1836, 0.1928, 0.8779], ["O", 0.1118, 0.0547, 0.5287], ["N", 0.5809, 0.4644, 0.808], ["O", 0.8939, 0.6552, 0.2442], ["N", 0.3996, 0.0865, 0.2653], ["O", 0.3642, 0.3496, 0.8002], ["N", 0.3292, 0.6783, 0.0908], ["O", 0.1373, 0.3731, 0.4345], ["O", 0.9593, 0.9035, 0.19], ["Ta", 0.1295, 0.3517, 0.2707], ["N", 0.3846, 0.6395, 0.8413], ["O", 0.4364, 0.8584, 0.702], ["Ta", 0.811, 0.9608, 0.2183], ["O", 0.9204, 0.7351, 0.9871], ["O", 0.9921, 0.7603, 0.6641], ["O", 0.1996, 0.0415, 0.0618], ["O", 0.2684, 0.0357, 0.7494], ["O", 0.7743, 0.3475, 0.0816], ["O", 0.7623, 0.8387, 0.3429], ["O", 0.6128, 0.4313, 0.49], ["O", 0.6053, 0.1775, 0.1144], ["O", 0.1893, 0.4931, 0.2146], ["O", 0.7227, 0.5939, 0.0161], ["O", 0.8606, 0.1317, 0.9615], ["O", 0.3166, 0.8893, 0.9287], ["Al", 0.5105, 0.0644, 0.5595], ["Al", 0.6535, 0.2843, 0.4995], ["O", 0.7428, 0.258, 0.374], ["N", 0.9679, 0.3368, 0.2353], ["O", 0.6212, 0.0045, 0.8725], ["N", 0.4733, 0.1486, 0.6956], ["Al", 0.7078, 0.8901, 0.929], ["O", 0.2016, 0.8344, 0.6169], ["Al", 0.2639, 0.0391, 0.9172], ["Al", 0.4311, 0.6897, 0.3722], ["Ta", 0.8886, 0.2069, 0.3276], ["Al", 0.9307, 0.3807, 0.0801], ["N", 0.2118, 0.9415, 0.2941], ["O", 0.7369, 0.9194, 0.0784], ["O", 0.9512, 0.202, 0.7456], ["O", 0.8732, 0.6527, 0.7973], ["Al", 0.6237, 0.9, 0.394], ["O", 0.6478, 0.0236, 0.2967], ["O", 0.77, 0.4938, 0.6472], ["Ta", 0.2372, 0.087, 0.2136], ["Ta", 0.5479, 0.1689, 0.2709], ["O", 0.8267, 0.4379, 0.8772]]}, "structure_after_r2scan": {"lattice_angstrom": [[11.275, 0.038, -0.146], [0.038, 11.335, -0.053], [-0.146, -0.053, 11.451]], "sites_fractional": [["Al", 0.1223, 0.2162, 0.4955], ["O", 0.3968, 0.1254, 0.9312], ["O", 0.0263, 0.2912, 0.9969], ["Al", 0.978, 0.6651, 0.1299], ["O", 0.6634, 0.511, 0.2448], ["O", 0.0414, 0.9761, 0.8631], ["O", 0.6656, 0.2509, 0.8867], ["Ta", 0.7226, 0.3833, 0.7717], ["O", 0.162, 0.1868, 0.341], ["O", 0.124, 0.7316, 0.8798], ["O", 0.6105, 0.9532, 0.5333], ["O", 0.9543, 0.2373, 0.4945], ["O", 0.9597, 0.5238, 0.0537], ["N", 0.0205, 0.8059, 0.4161], ["Ta", 0.992, 0.9652, 0.4959], ["Al", 0.0873, 0.8419, 0.2622], ["Ta", 0.2789, 0.7366, 0.9325], ["O", 0.8227, 0.1314, 0.1817], ["Al", 0.8741, 0.1748, 0.6168], ["Ta", 0.1378, 0.4655, 0.5975], ["O", 0.2465, 0.5901, 0.6104], ["Al", 0.185, 0.305, 0.9952], ["Ta", 0.2905, 0.2078, 0.7399], ["Ta", 0.4374, 0.4748, 0.8827], ["O", 0.5631, 0.6273, 0.4242], ["O", 0.5976, 0.6597, 0.6475], ["O", 0.1112, 0.7229, 0.1747], ["Ta", 0.9189, 0.5992, 0.6441], ["N", 0.0217, 0.48, 0.7093], ["O", 0.8796, 0.0205, 0.6014], ["O", 0.6077, 0.7748, 0.8847], ["N", 0.9209, 0.0428, 0.3642], ["Al", 0.55, 0.4786, 0.345], ["Al", 0.6671, 0.5774, 0.5373], ["O", 0.3691, 0.9971, 0.5113], ["Ta", 0.5119, 0.728, 0.7613], ["O", 0.2675, 0.4387, 0.9891], ["N", 0.4908, 0.4699, 0.0483], ["N", 0.0385, 0.5844, 0.5096], ["Ta", 0.1591, 0.7125, 0.5086], ["Al", 0.3065, 0.9342, 0.6387], ["O", 0.4206, 0.5567, 0.2785], ["Al", 0.8612, 0.5869, 0.9411], ["Al", 0.7425, 0.1931, 0.0438], ["Ta", 0.0024, 0.1394, 0.8855], ["Ta", 0.5355, 0.1406, 0.8506], ["O", 0.5113, 0.332, 0.2881], ["Al", 0.3605, 0.947, 0.3628], ["N", 0.2016, 0.2845, 0.6228], ["O", 0.8061, 0.6474, 0.5004], ["Ta", 0.6587, 0.474, 0.092], ["Ta", 0.9638, 0.8076, 0.8399], ["Al", 0.8731, 0.7171, 0.3786], ["O", 0.8238, 0.8902, 0.8451], ["Ta", 0.3349, 0.5289, 0.1292], ["O", 0.4799, 0.8422, 0.3454], ["O", 0.7363, 0.2554, 0.6283], ["O", 0.5443, 0.1778, 0.4593], ["O", 0.289, 0.7164, 0.41], ["O", 0.2181, 0.2639, 0.1458], ["N", 0.1812, 0.1936, 0.8765], ["O", 0.1181, 0.0628, 0.5294], ["N", 0.585, 0.4691, 0.8109], ["O", 0.8881, 0.6503, 0.2473], ["N", 0.402, 0.082, 0.2631], ["O", 0.3762, 0.3379, 0.8079], ["N", 0.322, 0.6807, 0.0835], ["O", 0.1334, 0.3784, 0.4375], ["O", 0.9579, 0.902, 0.1872], ["Ta", 0.135, 0.35, 0.2749], ["N", 0.3845, 0.6347, 0.8348], ["O", 0.425, 0.8493, 0.6958], ["Ta", 0.8096, 0.9576, 0.2194], ["O", 0.9244, 0.7316, 0.9925], ["O", 0.9794, 0.7666, 0.673], ["O", 0.1993, 0.0422, 0.0588], ["O", 0.2634, 0.0346, 0.7463], ["O", 0.7768, 0.3449, 0.0813], ["O", 0.7641, 0.8389, 0.3442], ["O", 0.6136, 0.4311, 0.4856], ["O", 0.6041, 0.1794, 0.1147], ["O", 0.1927, 0.4891, 0.2143], ["O", 0.7249, 0.5961, 0.0188], ["O", 0.8596, 0.131, 0.9638], ["O", 0.3204, 0.8904, 0.9254], ["Al", 0.5098, 0.0643, 0.5591], ["Al", 0.6516, 0.2833, 0.4965], ["O", 0.7359, 0.2535, 0.3698], ["N", 0.9724, 0.3296, 0.2367], ["O", 0.618, 0.0075, 0.8768], ["N", 0.4711, 0.144, 0.6958], ["Al", 0.701, 0.8894, 0.9319], ["O", 0.1875, 0.8429, 0.605], ["Al", 0.2608, 0.0378, 0.9152], ["Al", 0.436, 0.6919, 0.3648], ["Ta", 0.8865, 0.2063, 0.3272], ["Al", 0.9328, 0.3771, 0.0836], ["N", 0.2103, 0.9444, 0.2937], ["O", 0.7296, 0.9159, 0.0814], ["O", 0.9449, 0.2047, 0.7495], ["O", 0.8699, 0.6522, 0.8029], ["Al", 0.6268, 0.902, 0.3948], ["O", 0.6498, 0.0251, 0.2994], ["O", 0.7696, 0.4944, 0.6499], ["Ta", 0.2386, 0.0865, 0.2114], ["Ta", 0.5483, 0.1695, 0.2702], ["O", 0.8303, 0.4368, 0.8776]]}, "run_times": ["r²SCAN and HSE06 on the channel's crystal in our DFT code (8 atoms): 28 s on 16 vCPUs (AMD EPYC).", "melt, quench and vibrations of the glass with PET-MAD, 6 runs (107 atoms): 2,196 to 2,547 s each on 4 vCPUs (AMD EPYC).", "r²SCAN relaxation of the glass in our DFT code, 6 runs (107 atoms): 166 to 390 s each on 16 vCPUs (AMD EPYC, Intel Xeon).", "levels of the glass in our DFT code, once with HSE06 and twice with dielectric-dependent PBE0, 6 runs (107 atoms): 155 to 775 s each on 16 vCPUs (AMD EPYC, Intel Xeon).", "melt and quench of the insulator on the channel with PET-MAD, 10 runs (251 atoms): 882 to 6,106 s each on 16 vCPUs (AMD EPYC, Intel Xeon).", "r²SCAN relaxation of the stack in our DFT code, 10 runs (251 atoms): 221 to 434 s each on 16 vCPUs (AMD EPYC)."]}